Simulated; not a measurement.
{"formula": "CaGa2As2", "space_group": "R-3m", "property": "doping limits", "method": {"name": "r²SCAN supercells of the charged native defects, at one k-point, corrected for their size, and set against HSE06's band edges", "program": "VASP 6.6.1, with our DFT code for the band edges and the permittivity, and pydefect 0.10.1 for the correction", "known_error": "Where two crystals' limits differed by 0.75 eV or more, the one with the lower value had reached the higher measured carrier density in 26 of 26 p-type pairs, mostly against three oxides, and 36 of 47 n-type ones, and in wide gaps the limits can be too hopeful by 0.7 eV or more."}, "notes": ["A limit is the Fermi level at which the first of these native defects costs nothing, and says nothing of whether a dopant dissolves or is shallow."], "caution": "Some of these results are doubtful; see the notes after them.", "structure": {"cell": {"a": 3.987, "c": 24.966}, "sites": [["Ca", "3a", 0, 0, 0], ["Ga", "6c", 0, 0, 0.4513], ["As", "6c", 0, 0, 0.2564]], "relaxed_in": "r²SCAN", "starting_structure": "a calculated one from the Materials Project"}, "values": {"host_band_gap_eV": 0.4, "p_type_limit_above_valence_band_eV": -1.61, "n_type_limit_below_conduction_band_eV": 0.27, "growth_for_these_limits": "the best for each doping"}, "ground_state": {"method": "r²SCAN", "program": "our DFT code", "energy_above_hull_meV_per_atom": 0, "magnetic_order": "none"}, "notes_on_the_results": {"notes": ["The limits are from vacancies of Ca, Ga and As; the vacancy of a whole Ga₂ group; interstitial Ca, Ga and As; the antisites Ca on Ga, Ca on As, Ga on Ca, Ga on As, As on Ca and As on Ga. Net charges are in brackets, with any spin. The elements' usual charges are no guide here, so each is taken with its electrons paired at growing charges of both signs, up to one that is too great for it, and beyond 4 only as far as its ions' full charges lead. One that involves only Ca keeps its usual charge, though. Unpaired electrons are tried where one of those states has a level for them. A listed state needn't be the defect's stable one anywhere in the gap, and at a high charge may include carriers that the host traps beside it. A defect that rebuilds its bonds in a way that wasn't calculated may cost less, which would make a limit too hopeful. No group was calculated as an interstitial. The supercell has 50 atoms, and its images lie 10.3 Å apart. There, at one mean-value k-point, away from Γ, VASP relaxed 130 defect structures with PBEsol, and then, with r²SCAN, each defect's best at each charge that it held. A relaxation stops, often at its first step in the second functional, once it is predicted to gain under 4 meV more in the first or 8 meV in the second, and that gain is counted. One that runs out of steps may have up to 50 meV left. The size correction (after Kumagai and Oba) uses a static permittivity of 16.5 to 19.5 by axis, from our DFT code's perturbation theory with r²SCAN. That functional gives this crystal a direct gap of only 0.23 eV, so the permittivity is a rough one, from a coarse k-mesh that avoids the points of high symmetry.", "Aligned by the mean electrostatic potential, HSE06's valence-band top lies 0.09 eV below r²SCAN's, and its conduction-band bottom 0.14 eV above r²SCAN's, whose gap is 0.17 eV with the supercell's settings. The chemical potentials are bounded by the crystal's competing phases, calculated in our DFT code with r²SCAN at 0 K. Any lower form of its own formula is ignored.", "p-type limit: −1.61 eV, counted from the valence-band top into the gap, and so inside the band. Only with the Fermi level there would interstitial Ca (2+) cost nothing. This is in the growth that favours p-type doping most, with chemical potentials, counted from the elements at 0 K, of −2.06 eV for Ca, −0.01 eV for Ga and −0.90 eV for As, in equilibrium with solid GaAs from the Materials Project and solid CaGa₄ from the Materials Project.", "In that growth, with the Fermi level at the valence-band top, the formation energies, in the order in which the donors would pin it, are 3.23 eV for interstitial Ca (2+), 5.72 eV for interstitial Ga (3+), 6.11 eV for Ca on As (3+), 4.08 eV for As on Ga (2+), 2.19 eV for Ga on Ca (+), 6.85 eV for interstitial As (3+), 2.35 eV for Ca on Ga (+), 4.84 eV for interstitial Ga (2+, spin 1/2), 2.61 eV for interstitial Ga (+), 5.52 eV for Ca on As (2+, spin 1/2), 2.87 eV for the As vacancy (+), 3.45 eV for As on Ga (+, spin 1/2), 3.49 eV for interstitial Ca (+, spin 1/2), 4.12 eV for As on Ca (+), 4.45 eV for interstitial As (+) and 4.70 eV for Ca on As (+). Where a defect costs more at a greater charge, by these energies it never takes that charge with the Fermi level in the gap. Interstitial Ca (2+) has 6 Ga at 2.72 to 2.99 Å and 4 As at 2.73 to 2.94 Å.", "n-type limit: 0.27 eV, counted from the conduction-band bottom into the gap. With the Fermi level there, the Ca vacancy (2−) costs nothing. This gap is too narrow, beside the method's error, to tell whether n-type doping is hindered. This is in the growth that favours n-type doping most, with chemical potentials, counted from the elements at 0 K, of −1.86 eV for Ca, −0.06 eV for Ga and −0.95 eV for As, in equilibrium with solid CaGaAs (structure by analogy) and solid CaGa₄ from the Materials Project. The limit depends on how stable solid CaGaAs really is, for which only a predicted structure was used.", "In that growth, with the Fermi level at the conduction-band bottom, the formation energies, in the order in which the acceptors would pin it, are −0.54 eV for the Ca vacancy (2−), −0.19 eV for Ga on As (2−), 0.17 eV for the Ga vacancy (3−), 0.32 eV for the Ga₂ vacancy (4−), 0.19 eV for Ga on As (−, spin 1/2), 1.01 eV for the As vacancy (3−), 0.80 eV for the Ga vacancy (2−, spin 1/2), 1.66 eV for the As vacancy (4−, spin 1/2), 1.32 eV for Ca on As (3−), 1.13 eV for Ca on As (2−, spin 1/2), 0.58 eV for Ga on Ca (−), 1.28 eV for Ga on Ca (2−, spin 1/2), 1.28 eV for the As vacancy (2−, spin 1/2), 2.09 eV for Ca on Ga (3−), 2.10 eV for Ga on Ca (3−), 1.43 eV for Ca on Ga (2−, spin 1/2), 2.31 eV for As on Ca (3−), 3.94 eV for As on Ca (5−), 3.25 eV for As on Ga (4−), 2.92 eV for As on Ga (3−, spin 1/2), 1.02 eV for Ca on Ga (−), 4.48 eV for interstitial Ga (4−, spin 1/2), 2.43 eV for As on Ca (2−, spin 1/2), 2.55 eV for As on Ga (2−), 3.99 eV for interstitial As (3−), 4.15 eV for interstitial Ga (3−), 1.41 eV for the Ga vacancy (−), 1.62 eV for the As vacancy (−), 3.84 eV for interstitial Ga (2−, spin 1/2), 2.80 eV for As on Ca (−), 2.86 eV for Ca on As (−), 2.96 eV for As on Ga (−, spin 1/2), 3.09 eV for interstitial As (−) and 3.69 eV for interstitial Ga (−). Where a defect costs more at a greater charge, by these energies it never takes that charge with the Fermi level in the gap. Around the Ca vacancy (2−), its 6 nearest As (at first 3.00 Å away) move about 0.05 Å inwards.", "The Ga vacancy (+), the As vacancy (3+), the As vacancy (2+), the Ga₂ vacancy (2+), the Ga₂ vacancy (+), interstitial As (2+), Ca on Ga (3+), Ca on Ga (2+), Ca on As (5+), Ca on As (4+), Ga on Ca (3+), Ga on Ca (2+), Ga on As (2+), Ga on As (+), As on Ca (3+), As on Ca (2+), As on Ga (4+), As on Ga (3+) and the Ga₂ vacancy (2−) are left out, since each doesn't hold that charge here, and takes electrons from the valence band or from distant atoms. The Ga₂ vacancy (6−), the Ga₂ vacancy (5−), interstitial As (2−), Ga on As (4−), Ga on As (3−), As on Ca (4−), As on Ga (6−) and As on Ga (5−) are left out, since each doesn't hold that charge here, and gives electrons to the conduction band or to distant atoms. Whether a defect holds a charge was tested only in PBEsol or r²SCAN, so a state that is left out might be held with the Fermi level between r²SCAN's band edge and HSE06's. The p-type limit lies beyond r²SCAN's own band edge, so such a state could pin the Fermi level sooner. A hole or an electron in a wide orbital that is made of a band's own states is taken to move with that band's edge from r²SCAN to HSE06. The formation energies above include that change, which is 0.14 eV for interstitial Ca (+, spin 1/2), 0.17 eV for interstitial Ga (3+), 0.17 eV for Ca on As (+), 0.17 eV for Ca on As (2+, spin 1/2), 0.17 eV for Ga on Ca (+), 0.17 eV for As on Ca (+), 0.17 eV for the Ga vacancy (−), 0.09 eV for the Ga vacancy (2−, spin 1/2), 0.14 eV for the As vacancy (4−, spin 1/2), 0.28 eV for interstitial Ga (−), 0.28 eV for interstitial Ga (3−), 0.14 eV for interstitial Ga (2−, spin 1/2), 0.14 eV for interstitial Ga (4−, spin 1/2), 0.28 eV for Ca on Ga (3−), 0.28 eV for Ga on Ca (3−) and 0.14 eV for Ga on Ca (2−, spin 1/2). Far inside a band, a charge state that wasn't calculated can form first. So may one that the defect doesn't hold at the band's edge. Such a limit can therefore be too hopeful, by up to about 1 eV.", "Another form of this crystal is 2 meV per atom lower, so this one may be unstable to a distortion that this supercell can't hold.", "The remaining notes are on the crystal's structure and ground state.", "In r²SCAN, a gap as narrow as this crystal's is often half the real one, or less."]}, "run_times": {"this_property": ["Our DFT code, r²SCAN single point (5 atoms, 100 k-points): 5 s on 4 vCPUs (Intel Xeon 6975P-C).", "Our DFT code, HSE06 single point with band energies, 2 runs (5 atoms, 196 k-points, bands at 3 k-points): 32 to 47 s each on 16 vCPUs (AMD EPYC).", "Our DFT code, r²SCAN single point with band energies (5 atoms, 200 k-points, bands at 4 k-points): 8 s on 4 vCPUs (AMD EPYC 9R45).", "Our DFT code, r²SCAN DFPT permittivity and Born charges with their ground state (5 atoms, 100 k-points): 3.2 min on 4 vCPUs (Intel Xeon 6975P-C).", "Our DFT code, r²SCAN DFPT Γ-point phonons with their ground state (5 atoms, 100 k-points): 12 min on 4 vCPUs (AMD EPYC 7R32).", "pydefect, finite-size charge corrections, 181 runs: 2 to 3 s each on 4 vCPUs, summing to 7.5 min.", "Its runs, timed or not, include those on the perfect crystal, and any on an element, but not those behind its hull of competing phases."]}}